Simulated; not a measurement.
{"formula": "Ca6Pd5In", "space_group": "Immm", "property": "Bader charges", "method": {"name": "r²SCAN, with Bader's analysis of the density", "program": "our DFT code", "known_error": "In our tests on over 100 crystals, our DFT code's and VASP's mean charges of an element differed by 0.01 e in the median, and by about 0.3 e at most, in perchlorates, where our DFT code's match a calculation with all the electrons."}, "notes": ["Sites are numbered by element in the order of the structure's list, and are given only where an element's atoms differ by 0.05 e or more.", "A Bader charge is not an oxidation state: in a salt it's usually smaller, and in an alloy it also counts how the atoms share the space.", "Our own script averages the atoms' charges, and gives any maximum of the density on a bond between two like atoms of a non-metal or metalloid to those atoms.", "Electrons between the atoms, as in an electride, count as an atom's unless the density has a maximum there."], "structure": {"cell": {"a": 5.024, "b": 7.192, "c": 15.01}, "sites": [["Ca", "4g", 0, 0.2308, 0], ["Ca", "8l", 0, 0.2595, 0.3272], ["Pd", "2b", 0, 0.5, 0.5], ["Pd", "4i", 0, 0, 0.1692], ["Pd", "4j", 0.5, 0, 0.3455], ["In", "2c", 0.5, 0.5, 0]], "relaxed_in": "r²SCAN", "starting_structure": "a calculated one from the Alexandria database"}, "values": {"mean_charges_e": {"Ca": 1.33, "Pd": -1.42, "In": -0.85}, "charges_of_unlike_sites_e": {"Pd1": -1.44, "Pd2": -1.44, "Pd3": -1.39}, "mean_basin_volumes_Å3": {"Ca": 13.9, "Pd": 31.1, "In": 32.2}}, "ground_state": {"method": "r²SCAN", "program": "our DFT code", "energy_above_hull_meV_per_atom": 77, "magnetic_order": "none"}, "run_times": {"this_property": ["Our DFT code, r²SCAN single point with Bader charges (12 atoms, 320 k-points): 60 s on 4 vCPUs (Intel Xeon)."]}}